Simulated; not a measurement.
{"formula": "GeSb2Te4", "space_group": "R3m", "property": "point defect", "of": {"defect": "As on Ge's site"}, "method": {"name": "r²SCAN+rVV10 supercell at one k-point, searched from several starting structures in PBEsol, corrected for its size, and set against HSE06's band edges", "program": "VASP 6.6.1, with our DFT code for the band edges and the permittivity, and pydefect 0.10.1 for the correction", "known_error": "Twenty donors' levels were 0.15 eV from measured ones on average, but the seven deeper than 0.1 eV were 0.4 off and the worst 1.4; formation energies were 0.5 eV off for Schottky and Frenkel pairs, nearly all in halides, and a like calculation of neutral oxygen vacancies was 0.8 eV off."}, "notes": ["Only the nearest neighbours are listed, so longer bonds may be left out.", "The remaining notes are on the crystal's structure and ground state.", "Without spin–orbit coupling, a narrow gap in r²SCAN+rVV10 of a compound of Sb, Te, Hg or Tl can be too wide as well as too narrow.", "With spin–orbit coupling a gap in r²SCAN+rVV10 is usually too narrow, so it needn't be nearer the real one than the gap without."], "caution": "Some of these results are doubtful; see the notes after them.", "structure": {"cell": {"a": 4.243, "c": 41.948}, "sites": [["Ge", "3a", 0, 0, 0], ["Sb", "3a", 0, 0, 0.1452], ["Sb", "3a", 0, 0, 0.5739], ["Te", "3a", 0, 0, 0.2821], ["Te", "3a", 0, 0, 0.4379], ["Te", "3a", 0, 0, 0.7], ["Te", "3a", 0, 0, 0.8603]], "relaxed_in": "r²SCAN+rVV10", "starting_structure": "a calculated one from the Materials Project"}, "values": {"host_band_gap_eV": 0.4, "stable_charges": [1, 0], "further_charges_may_be_stable": true, "transition_levels": [{"charges": "+1/0", "above_valence_band_eV": 0.4, "below_conduction_band_eV": 0.0, "kind": "shallow donor"}], "formation_energy_with_fermi_level_at_valence_band_top_eV": {"+1": 0.46, "0": 0.86}, "formation_energy_with_fermi_level_in_mid_gap_eV": 0.66, "growth_for_these_energies": {"favours_the_defect": "most", "chemical_potentials_from_elements_at_0_K_eV": {"As": -0.11, "Ge": 0.0}, "in_equilibrium_with": ["the phases into which the crystal would decompose, in its place", "elemental Ge", "solid GeAs from the Materials Project"]}}, "ground_state": {"method": "r²SCAN+rVV10", "program": "our DFT code", "energy_above_hull_meV_per_atom": 15, "magnetic_order": "none"}, "notes_on_the_results": {"notes": ["Charges from +1 to −1 were calculated, in a supercell of 49 atoms whose images lie 11.2 Å apart. There, at one mean-value k-point, away from Γ, VASP relaxed ten defect structures with PBEsol, and then, with r²SCAN+rVV10, the best at each charge that the defect held. A relaxation stops, often at its first step in the second functional, once it is predicted to gain under 4 meV more in the first or 8 meV in the second, and that gain is counted. One that runs out of steps may have up to 50 meV left. The size correction (after Kumagai and Oba) uses a static permittivity of 34 to 156 by axis, from our DFT code's perturbation theory with r²SCAN. That functional gives this crystal a direct gap of only 0.25 eV, so the permittivity is a rough one, from a coarse k-mesh that avoids the points of high symmetry.", "Aligned by the mean electrostatic potential, HSE06's valence-band top lies 0.05 eV below r²SCAN+rVV10's, and its conduction-band bottom 0.07 eV above r²SCAN+rVV10's, whose gap is 0.28 eV with the supercell's settings. Spin–orbit coupling is left out, and may narrow that gap by up to a few tenths of an eV. Unless it is said below, a deep level stays put while those edges move, so its depth changes by that edge's shift.", "The level (+1/0) is shallow: no deeper state of its electron was found by a search that began in PBEsol, and a hydrogen-like model with a calculated band mass of 0.61 free-electron masses binds it by under 0.01 eV.", "At a charge of +1, it has 6 Te at 2.74 to 3.35 Å, where Ge had 6 Te at 2.82 to 3.26 Å.", "These energies put the crystal 15 meV per atom above its competing phases of other formulas, which is within the functional's error, so it is taken as level with them, which narrows the chemical potentials' range or fixes them.", "At a charge of −1 the extra electrons spread widely from each of the search's usual starting structures that settled in PBEsol, whose conduction band lies too low. A DX centre isn't ruled out.", "The remaining notes are on the crystal's structure and ground state.", "Another structure of this formula, one from Alexandria in space group R-3m, lies 7 meV per atom below the crystal."]}, "run_times": {"this_property": ["Our DFT code, r²SCAN single point, 2 runs (7 atoms): 5 s (49 k-points) and 8 s (196 k-points) on 4 vCPUs (AMD EPYC 9R45).", "Our DFT code, r²SCAN single point with band energies, 4 runs (7 atoms): from 6 s (121 k-points, bands at 3 k-points) to 14 s (121 k-points, bands at 88 k-points) on 4 vCPUs, summing to 39 s.", "Our DFT code, HSE06 single point with band energies, 2 runs (7 atoms, 100 k-points, bands at 3 k-points): 74 to 80 s each on 16 vCPUs (AMD EPYC).", "Our DFT code, r²SCAN DFPT permittivity and Born charges with their ground state (7 atoms, 49 k-points): 4.8 min on 4 vCPUs (Intel Xeon 6975P-C).", "Our DFT code, r²SCAN DFPT Γ-point phonons with their ground state (7 atoms, 49 k-points): 14 min on 4 vCPUs (AMD EPYC 9R45).", "pydefect, finite-size charge corrections, 9 runs: 2 to 3 s each on 4 vCPUs, summing to 19 s.", "Its runs, timed or not, include those on the perfect crystal, and any on an element, but not those behind its hull of competing phases."]}}